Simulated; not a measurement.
{"formula": "Al2SbAs", "space_group": "I-42d", "property": "dielectric response", "method": {"name": "r²SCAN perturbation theory for the field, and r²SCAN+rVV10 finite displacements for the vibrations, at 0 K", "program": "dft", "known_error": "In our tests against measurements, in r²SCAN, electronic permittivities of main-group and closed-shell compounds were typically 4% too high (65 crystals), and static ones under 20 were 4% off (85, mostly measured at room temperature)."}, "notes": ["The indices and the reflectance, at normal incidence, hold well below the gap and above the vibrations, and the polarisability is by Clausius and Mossotti's relation.", "Tensors have x along a and y in the plane of a and b, and a Born tensor is that of the atom at its site's listed position, with a row for each direction of the field.", "The listed frequencies are harmonic, at Γ and transverse, with each degenerate set given once. Stability away from Γ wasn't calculated.", "The static permittivity is for a cell that keeps its shape, so it leaves out any part from a piezoelectric strain.", "The values leave out spin–orbit coupling.", "The remaining notes are on the crystal's structure and ground state.", "The gap in r²SCAN+rVV10 is typically 20 to 30% too narrow, by our tests.", "With spin–orbit coupling a gap in r²SCAN+rVV10 is usually too narrow, so it needn't be nearer the real one than the gap without."], "structure": {"cell": {"a": 5.914, "c": 11.784}, "sites": [["Al", "8d", 0.2763, 0.25, 0.125], ["Sb", "4a", 0, 0, 0], ["As", "4b", 0, 0, 0.5]], "relaxed_in": "r²SCAN+rVV10", "starting_structure": "a calculated one from the Alexandria database"}, "values": {"static_permittivity": 11.0, "electronic_permittivity": 9.37, "ionic_permittivity": 1.68, "refractive_index": 3.06, "principal_refractive_indices": [3.06, 3.06, 3.06], "birefringence": 0.0, "reflectance_below_the_gap": 0.257, "electronic_polarisability_Å3_per_formula_unit": 18.1, "static_permittivity_tensor": [[11.1, 0, 0], [0, 11.1, 0], [0, 0, 11.0]], "electronic_permittivity_tensor": [[9.37, 0, 0], [0, 9.37, 0], [0, 0, 9.37]], "born_charges_e": [{"site": "Al", "mean": 2.03, "tensor": [[2.05, 0, 0], [0, 2.03, -0.09], [0, -0.07, 2.0]]}, {"site": "Sb", "mean": -1.71, "tensor": [[-1.77, 0, 0], [0, -1.77, 0], [0, 0, -1.58]]}, {"site": "As", "mean": -2.34, "tensor": [[-2.3, -0.04, 0], [0.04, -2.3, 0], [0, 0, -2.42]]}], "infrared_active_frequencies_cm-1": [82, 114, 115, 171, 299, 315, 320, 342, 346], "permittivity_that_each_adds": [0.0, 0.0, 0.01, 0.0, 0.03, 0.11, 0.12, 0.97, 0.44], "other_optical_frequencies_cm-1": [110, 193, 318, 319, 323, 369], "highest_polar_longitudinal_frequency_cm-1": 371}, "ground_state": {"method": "r²SCAN+rVV10", "program": "dft", "energy_above_hull_meV_per_atom": 18, "magnetic_order": "none"}, "notes_on_the_results": {"notes": ["Of the 1.68 that the ions add to the mean permittivity, 0.97 comes from the vibration at 342 cm⁻¹ (kinetic energy 74% Al and 22% As) and 0.44 from that at 346 cm⁻¹ (74% Al and 25% As). The lowest vibration that adds 0.1 or more is at 315 cm⁻¹ (86% Al and 13% Sb), and adds 0.11. The polar vibrations' mean frequency, weighted by what each adds and taken over inverse squares, is 339 cm⁻¹. That leaves out those under 315 cm⁻¹, which together add only 0.05.", "The lowest optical vibration's kinetic energy is 64% Sb, 20% Al and 16% As, and the highest one's 100% Al."]}, "run_times": {"this_property": ["r²SCAN+rVV10 finite-difference Γ-point phonons with their ground state (8 atoms, 75 k-points): 26 s on 16 vCPUs (AMD EPYC).", "r²SCAN DFPT permittivity and Born charges with their ground state (8 atoms, 75 k-points, 7×7×7 k-mesh for the density and further k-points of its own for the field's response): 73 s on 4 vCPUs (AMD EPYC).", "Together these used 12 vCPU-minutes."]}}